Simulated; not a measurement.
{"formula": "KIBrF", "space_group": "R3m", "property": "refractive index and optical absorption", "method": {"name": "r²SCAN+rVV10 by independent particles, moved to HSE06's gap, without excitons, local fields, phonons or spin–orbit coupling", "program": "dft", "known_error": "In our tests on 54 crystals with direct gaps over 1.2 eV, it missed the refractive index measured below the gap by 3% on average, while Abbe numbers were about a quarter too high, and absorption near the edge was often only half the measured."}, "notes": ["Local fields, which are strong in a molecule or a molecular ion, would lower the index most along its bonds, and can halve the birefringence. If p, d or f levels of I form a band edge, spin–orbit coupling mixes them, which can brighten a weak or forbidden transition, though not one that parity forbids, and can shrink the spread between polarisations.", "The onsets share the error of HSE06's gap. In our tests on 150 semiconductors to which it gave 1 to 4 eV, HSE06 missed the measured gap by 0.3 eV on average, and was up to about 1 eV too narrow in ionic ones.", "Coordinates of k are in the reciprocal axes of the conventional cell.", "The remaining notes are on the crystal's structure and ground state.", "The gap of a halide in r²SCAN+rVV10 is typically 25 to 35% too narrow, by our tests.", "With spin–orbit coupling a gap in r²SCAN+rVV10 is usually too narrow, so it needn't be nearer the real one than the gap without."], "caution": "Some of these results are doubtful; see the notes after them.", "structure": {"cell": {"a": 4.471, "c": 22.267}, "sites": [["K", "3a", 0, 0, 0], ["I", "3a", 0, 0, 0.4565], ["Br", "3a", 0, 0, 0.5739], ["F", "3a", 0, 0, 0.3566]], "relaxed_in": "r²SCAN+rVV10", "starting_structure": "a calculated one from the Open Quantum Materials Database"}, "values": {"refractive_index_at_long_wavelengths": 1.77, "electronic_permittivity": 3.15, "refractive_index_at_589_nm": 1.83, "refractive_index_at_589_nm_by_polarisation": {"across c": 1.6, "along c": 2.21}, "birefringence_at_long_wavelengths": 0.533, "birefringence_at_589_nm": 0.607, "abbe_number": null, "onset_of_direct_absorption_at_1_per_μm_eV": 3.5, "onset_above_band_gap_eV": 0.88, "onset_of_direct_absorption_at_10_per_μm_eV": 5.03, "direct_absorption_at_589_nm_per_μm": 0, "efficiency_of_an_ideal_solar_cell_0.5_μm_thick_by_direct_absorption_percent": 4.3}, "ground_state": {"method": "r²SCAN+rVV10", "program": "dft", "energy_above_hull_meV_per_atom": 59, "magnetic_order": "none"}, "notes_on_the_results": {"notes": ["Every transition is moved up by 0.85 eV, which makes the least direct gap 2.69 eV, as in HSE06. The band gap in HSE06 is 2.63 eV, and without phonons nothing is absorbed between the two.", "The transition across r²SCAN+rVV10's least direct gap, at the zone-boundary point k = (0, 0, 1.5), is weak: its Kane energy 2|p|²/m is 0.18 eV, as a mean over polarisations (0.27 across c and 0.00 along c). That is summed over the 2 transitions within about 0.03 eV of the lowest. The first transition at that point whose mean Kane energy is 1 eV or more lies 2.22 eV higher.", "Direct absorption that is under 1 per μm, but can still matter in a thick piece, begins at the least direct gap of 2.69 eV.", "Some polarisation reaches 1 per μm at 2.81 eV, and at 3.58 eV all of them do, a spread of 0.77 eV. By axis, it is first reached at 2.81 eV across c and 3.58 eV along c. In between, the strongest absorption falls back to 1.2 per μm, at 3.46 eV.", "Up to 10 eV, the mean ε₂, smoothed by 0.1 eV, has peaks of 0.41 at 4.5 eV, 10 at 5.8 eV, 1.2 at 7.4 eV and 3.5 at 8.9 eV.", "The mean index rises by 0.0475 from 656 to 486 nm, for an Abbe number of 17.5, which doesn't count, since the crystal absorbs at or near those wavelengths.", "Sunlight (AM1.5G) offers 4.7 mA/cm² above the band gap of 2.63 eV, of which a film 500 nm thick on a mirror, with no reflection at its front, absorbs 2.0 by direct transitions. With only the radiative loss of a perfect absorber with that gap, a film's efficiency would be 4.3%.", "Spin–orbit coupling, which is left out, narrows the least direct gap by 0.29 eV, and may move the onsets by as much."]}, "run_times": {"this_property": ["HSE06 single point with band energies (4 atoms, 75 k-points, bands at 3 k-points): 15 s on 16 vCPUs (Intel Xeon).", "r²SCAN+rVV10 single point with independent-particle optics (4 atoms, 196 k-points, 43 bands, k·p interpolation between the k-points): 24 s on 4 vCPUs (AMD EPYC).", "r²SCAN+rVV10 single point with independent-particle optics (4 atoms, 196 k-points, 1 k-point for the optics, 9 empty bands): 16 s on 4 vCPUs (AMD EPYC).", "Together these used 6.7 vCPU-minutes."]}}